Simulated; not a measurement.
{"formula": "Ce3Pb4Sn3", "space_group": "Cmmm", "property": "plasma frequency and Fermi velocity", "method": {"name": "r²SCAN", "program": "The DFT code and BoltzTraP2 26.3.1", "known_error": "In our tests on 28 metals, its plasma frequencies missed the measured ones by 13% in the median and were mostly too high, most of all in the magnets Fe and FeSn, at 1.7 and 2.6 times the measured."}, "notes": ["BoltzTraP2 interpolated the bands from 2300 irreducible k-points. The sums over the Fermi surface are at 300 K, without spin–orbit coupling. The plasma frequency is Drude's, unscreened. All electrons are taken to have one mean free path λ, which isn't calculated. Correlations that make electrons heavier are left out.", "These are the figures of the magnetic order that is given, and can change much with that order.", "Where Ce's 4f states lie at the Fermi level, their correlation can make the real velocity and plasma frequency far lower.", "The remaining notes are on the crystal's structure and ground state.", "r²SCAN leaves the 4f electron of trivalent Ce at the Fermi level, which can make an insulator a metal. A partly filled 4f shell has several states in r²SCAN, and a calculation can end in one that is up to 0.1 eV per atom above the lowest.", "r²SCAN can give a metal moments that are too large, or that the real one lacks, and can choose the wrong order."], "caution": "The crystal's structure or ground state is in some doubt; see the notes after the results.", "structure": {"cell": {"a": 4.614, "b": 26.297, "c": 4.778}, "sites": [["Ce", "2a", 0, 0, 0], ["Ce", "4i", 0, 0.1875, 0], ["Pb", "4i", 0, 0.4053, 0], ["Pb", "4j", 0, 0.0964, 0.5], ["Sn", "2c", 0.5, 0, 0.5], ["Sn", "4j", 0, 0.2881, 0.5]], "relaxed_in": "r²SCAN", "starting_structure": "a calculated one from the Open Quantum Materials Database"}, "values": {"plasma_frequency_eV": 3.53, "rms_fermi_velocity_1e5_m_per_s": 4.77, "resistivity_times_mean_free_path_1e-16_ohm_m2": 21.0, "lowest_plasma_frequency_eV": 3.07, "highest_plasma_frequency_eV": 4.03, "resistivity_times_mean_free_path_along_best_axis_1e-16_ohm_m2": 17.3, "resistivity_times_mean_free_path_along_worst_axis_1e-16_ohm_m2": 25.8, "spin_polarisation_of_current_percent": -1}, "ground_state": {"method": "r²SCAN", "program": "dft", "energy_above_hull_meV_per_atom": 5, "magnetic_order": "ferrimagnetic", "kind_of_order_is_decided_in_this_method": false}, "notes_on_the_results": {"notes": ["The plasma frequency is 4.03 eV along a, 3.43 along c and 3.07 along b, with a root mean square of 3.53.", "The resistivity times λ is 17.3 × 10⁻¹⁶ Ω m² along a, 21.7 along c and 25.8 along b, with a harmonic mean of 21.0.", "The mean plasma frequency is 2.49 eV for the majority spin and 2.51 eV for the minority spin, which add in squares. In these sums the two spins have 0.31 and 0.30 states per eV and atom, with root-mean-square velocities of 4.73 and 4.80 × 10⁵ m/s. With one relaxation time, the current's spin polarisation is 1%, in favour of the minority spin.", "The remaining notes are on the crystal's structure and ground state.", "The magnetic order is undecided, since the lowest states are too close to rank with confidence."]}, "run_times": {"this_property": ["r²SCAN single point with band energies, 11 runs (10 atoms, 480 k-points, spin-polarised): from 44 s (bands at 60 k-points) to 2.0 min (bands at 766 k-points) on 16 vCPUs, summing to 16 min.", "BoltzTraP2, band interpolation and Boltzmann transport, 5 runs (10 atoms, 17 bands): from 5 s (60 irreducible k-points) to 43 s (2,300 irreducible k-points) on 4 vCPUs (AMD EPYC), summing to 74 s.", "Together these used 4.3 vCPU-hours."]}}